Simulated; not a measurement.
{"formula": "Ta2AlC", "space_group": "P6_3/mmc", "property": "the elastic constants, and the bulk, shear and Young's moduli", "method": {"name": "small strains, starting from the crystal as relaxed in optB88-vdW", "program": "VASP 6.6.1", "run_in": "optB88-vdW", "as_run": ["VASP strained the relaxed crystal, in optB88-vdW."], "in_general": "The cell is strained slightly along each independent direction, its atoms are relaxed, and the elastic constants are read from the stresses, in the ground state's own method and magnetic order. The moduli are Hill's means for a dense polycrystal at 0 K. They say how a perfect crystal gives at first, and nothing of when it yields or breaks. Our DFT code, VASP or ABINIT gives the forces and stresses, and our own scripts fit the constants to them. Outside our DFT code they also relax the atoms, and they correct VASP's stress for its cutoff."}, "notes": ["VASP strained the relaxed crystal, in optB88-vdW."], "values": {"bulk_modulus_in_GPa": 195, "shear_modulus_in_GPa": 120, "Young's_modulus_in_GPa": 299}, "structure": {"cell": {"a": 3.097, "c": 13.906}, "sites": [["Ta", "4f", "1/3", "2/3", 0.5905], ["Al", "2c", "1/3", "2/3", 0.25], ["C", "2a", 0, 0, 0]], "relaxed_in": "optB88-vdW", "starting_structure": "a calculated one from the Materials Project"}, "notes_on_the_results": {"notes": ["Elastic constants in GPa (atoms relaxed under strains of about 2%, x along a and y in the plane of a and b): C₁₁ = 334, C₁₂ = 117, C₁₃ = 132, C₃₃ = 323, C₄₄ = 149.", "A polycrystal, by Hill's mean: bulk modulus 195 GPa, shear modulus 120 GPa, Young's modulus 299 GPa, Poisson's ratio 0.24."]}, "run_times": {"this_calculation": ["The learned potential PET-OMat, finite-difference Hessian to precondition DFT's relaxation, 4 runs (8 atoms): 6 to 8 s each on 4 vCPUs (AMD EPYC), summing to 27 s.", "VASP, optB88-vdW relaxation in a fixed cell for the elastic constants, 4 runs (8 atoms, 2,420 k-points, 3 steps): 6.2 to 16 min each on 16 vCPUs, summing to 45 min.", "Together these used 12 vCPU-hours."]}}